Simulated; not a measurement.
{"formula": "LaMg2", "space_group": "P6_3/mmc", "property": "surface energy and work function", "of": {"face": "(1 0 -1 1)", "termination": "half a plane of Mg, with 2 Mg at 0.38 Å beneath it as cut"}, "method": {"name": "r²SCAN on a slab", "program": "dft", "known_error": "In our r²SCAN tests, work functions were 0.2 eV too low on average and up to 0.7 (37 faces of 16 crystals), and five elements' mean surface energies within 21% of measurement; compounds' are untested."}, "notes": ["The surface stress is rough: in our test on one face of a metal, it went from 0.8 to 1.9 N/m with the mesh and the thickness.", "The cut leaves half of one plane on each side, and a face that ends in a whole plane can have very different values.", "The cut breaks 26.6 La–Mg (3.61 to 3.69 Å), 9.8 Mg–Mg (3.07 to 3.12 Å) and 4.2 La–La (3.88 Å) bonds per nm², for the two new faces together.", "The slab is bare and stoichiometric. A learned potential (PET-OMat) chose its cut and starting positions, from which r²SCAN relaxed it. A reconstruction may have been missed, and no other thickness was tried.", "The remaining notes are on the crystal's structure and ground state.", "A real form can lie above another if it is made at high pressure or temperature. DFT can also misrank two forms, as r²SCAN puts rutile above anatase, and hcp Co above bcc."], "values": {"surface_energy_J_per_m2": 0.87, "work_function_eV": 3.36, "tensile_surface_stress_averaged_over_directions_N_per_m": 0.7, "outer_atoms_move_out_from_slab_middle_A": {"Mg": -0.22}}, "structure": {"cell": {"a": 6.239, "c": 10.103}, "sites": [["La", "4f", "1/3", "2/3", 0.0708], ["Mg", "2a", 0, 0, 0], ["Mg", "6h", 0.8306, 0.6612, 0.25]], "relaxed_in": "r²SCAN", "starting_structure": "a calculated one from the Materials Project", "slab": {"atoms": 72, "thickness_A": 14.3, "surface_cell": {"a": 11.87, "b": 12.48, "gamma": 105.2}}}, "ground_state": {"method": "r²SCAN", "program": "dft", "energy_above_hull_meV_per_atom": 13, "magnetic_order": "none"}, "notes_on_the_results": {"notes": ["Another cut of this face gives 0.89 J/m², as the mean of its two sides.", "Another cut of this face gives 0.88 J/m², as the mean of its two sides.", "The remaining notes are on the crystal's structure and ground state.", "The crystal lies 13 meV per atom above another structure of this formula, a measured one (COD 2206344) in space group Fd-3m."]}, "run_times": {"this_property": ["The learned potential PET-OMat, first guess at the structure, which DFT may not use (12 atoms): 10 s on 4 vCPUs (AMD EPYC).", "The learned potential PET-OMat, screening and relaxations of candidate slabs, 3 runs (at most 112 atoms): from 33 s (1 face) to 2.6 min (12 faces) on 16 vCPUs, summing to 4.6 min.", "r²SCAN relaxation in a fixed cell, 7 runs (cell with vacuum): from 25 s (24 atoms, 36 k-points, 4 steps) to 7.0 min (72 atoms, 12 k-points, 7 steps) on 16 vCPUs (AMD EPYC), summing to 20 min.", "r²SCAN single point, 13 runs: from 9 s (12 atoms, 567 k-points) to 3.1 min (72 atoms, 27 k-points, cell with vacuum) on 16 vCPUs (AMD EPYC), summing to 17 min.", "Together these used 11 vCPU-hours.", "These runs were for 7 cuts of its faces together."]}}